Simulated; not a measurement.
{"material": "amorphous Si₈₄Sr₁₆ oxide", "family": "silicate glasses and oxynitrides", "design": {"base": "Si", "second": "Sr", "second_percent": 16, "third": null, "third_percent": 0, "fourth": null, "fourth_percent": 0, "nitrogen": 0}, "nominal_atomic_percent": {"O": 64.79, "Si": 29.58, "Sr": 5.63}, "method": "One cell of this glass, which learned potentials quenched from the melt and DFT then relaxed. One cell's values scatter about the glass's. Springs kept the hot anions from pairing. So fast a quench leaves more disorder than a real glass has, and the composition may really crystallise or unmix. VASP then calculated the cells in r²SCAN+rVV10 at one k-point, without spin. A cell counts as relaxed if no force is over 0.15 eV/Å. A learned potential proposes how the ions follow a strain or a field, and directions in which it slides are pinned. That can leave one cell's modulus a fifth too high. The moduli are Voigt's averages, an upper bound. Neighbours are counted within 1.32 times the cation's usual distance to its three nearest anions, and their means are over the cations. The mean bond length averages each kind of bond's median. The formation energy is from the elements' crystals and molecules, whose runs had their own cutoff and k-meshes, with no correction. The electrons' responses are plain r²SCAN's. The spectrum is of independent electrons on a finer mesh, with the empty bands raised by HSE06's shift. Tauc's line is fitted where α is 30,000 to 200,000 per cm, and no gap is given where it ends well below the cells' lowest transitions. The index is at 633 nm, from ε∞ in a finite field, with that spectrum's dispersion.", "check_against_measurements": {"summary": "Against measurements on dense films and bulk glasses of oxides and oxynitrides, this method's mean error, and its root-mean-square error in a change, were: density 1% low and 5% (45 cases); Young's modulus 18% low and 21% (29 cases); index 1% high and 3% (34 cases); dielectric constant κ 3% low and 37% (76 cases); Tauc gap 13% low and 23% (31 cases, and 1 with no value). Over amorphous materials of all sorts, they were 1% high and 2% for 50 bond lengths, and 1% high and 13% for 53 coordination numbers. No formation energy or thermal conductivity was compared.", "properties": {"density": {"bar": "met", "least_change_taken_as_resolved": "12%"}, "Young's modulus": {"bar": "missed, with an error in a change of 21% (23% among films), against a bar of 11% and 64% for predicting no change", "least_change_taken_as_resolved": "26%"}, "refractive index": {"bar": "missed, with an error in a change of 4.1% among films, against a bar of 3.5% and 19% for predicting no change", "least_change_taken_as_resolved": "7%"}, "dielectric constant κ": {"bar": "missed, with an error in a change of 37% (45% among films), against a bar of 15% and 90% for predicting no change", "least_change_taken_as_resolved": "57%"}, "Tauc gap": {"bar": "missed, with an error in a change of 23%, against a bar of 9% and 39% for predicting no change", "least_change_taken_as_resolved": "26%"}, "mean bond length": {"bar": "missed, with an error in a change of 2.7% among films, against a bar of 2% and 22% for predicting no change", "least_change_taken_as_resolved": "4%"}, "mean coordination number": {"bar": "missed, with an error in a change of 13% (15% among films), against a bar of 10% and 69% for predicting no change", "least_change_taken_as_resolved": "17%"}}}, "atoms_in_the_cell": {"O": 64, "Si": 29, "Sr": 6}, "density_g_per_cm3": 2.779, "youngs_modulus_gpa": 62.012, "mean_coordination": 4.4, "mean_bond_length_angstrom": 1.866, "formation_energy_ev_per_atom": -3.057, "static_dielectric_constant": 5.777, "refractive_index": 1.541, "tauc_gap_ev": 6.798, "bulk_modulus_gpa": 34.788, "shear_modulus_gpa": 25.776, "electronic_dielectric_constant": 2.346, "hse06_gap_between_levels_at_gamma_ev": 5.55, "failures": [], "structure_from_the_learned_potential": {"cubic_cell_side_angstrom": 11.241, "positions_angstrom": {"O": [[9.534, 2.051, 2.671], [7.942, 3.176, 4.397], [8.285, 6.128, 10.225], [8.345, 3.071, 6.994], [0.279, 3.855, 2.829], [0.504, 8.801, 4.146], [6.346, 7.937, 10.242], [2.769, 0.142, 5.034], [6.865, 3.622, 9.567], [3.348, 6.037, 1.037], [0.789, 2.949, 8.996], [1.632, 7.105, 5.852], [10.358, 4.821, 9.538], [0.837, 8.015, 8.086], [5.638, 0.557, 1.64], [0.365, 1.655, 1.34], [6.074, 5.476, 0.13], [5.894, 2.945, 6.066], [7.726, 7.467, 1.094], [10.596, 10.885, 2.952], [6.1, 7.614, 5.041], [4.935, 11.169, 9.355], [4.357, 4.685, 9.556], [1.71, 5.223, 10.224], [7.049, 1.342, 10.893], [7.839, 6.552, 3.499], [7.058, 2.752, 1.94], [9.588, 9.488, 7.208], [9.429, 6.88, 8.014], [4.872, 10.799, 6.699], [4.137, 2.252, 7.891], [5.154, 0.451, 4.261], [0.694, 9.177, 1.513], [2.43, 7.12, 3.324], [4.672, 8.798, 8.321], [9.444, 0.344, 0.599], [0.805, 1.635, 5.362], [8.587, 7.573, 5.727], [10.735, 9.848, 9.458], [4.181, 9.257, 4.604], [7.234, 5.258, 5.754], [5.688, 6.419, 8.18], [3.312, 2.739, 5.376], [8.402, 11.168, 9.039], [2.618, 10.598, 8.059], [0.837, 5.895, 1.33], [2.124, 3.6, 0.982], [9.64, 5.733, 1.953], [7.565, 0.654, 3.442], [3.218, 8.708, 1.316], [5.073, 2.977, 0.217], [0.867, 5.32, 7.718], [10.59, 0.62, 7.735], [3.068, 6.615, 8.117], [2.319, 11.044, 0.299], [4.154, 4.706, 6.847], [7.3, 8.481, 7.895], [6.276, 9.605, 3.09], [0.071, 6.211, 3.903], [2.246, 2.054, 3.148], [10.675, 7.346, 10.233], [9.65, 8.376, 2.576], [1.696, 8.664, 10.47], [4.905, 7.389, 2.736]], "Si": [[10.269, 0.837, 1.849], [5.963, 7.939, 8.624], [0.711, 4.511, 9.166], [1.626, 6.752, 7.437], [2.063, 5.177, 0.556], [4.305, 5.568, 8.191], [4.329, 3.107, 6.584], [5.662, 4.165, 10.43], [2.013, 9.55, 0.576], [7.425, 6.678, 5.039], [9.767, 10.671, 8.395], [7.371, 3.619, 5.865], [4.192, 10.368, 8.195], [9.682, 6.306, 9.502], [1.19, 7.309, 4.317], [8.012, 2.199, 3.137], [11.12, 5.382, 2.514], [0.385, 8.51, 9.588], [3.437, 7.309, 2.057], [5.381, 8.446, 3.86], [2.25, 1.704, 4.737], [7.051, 6.699, 11.068], [6.141, 11.239, 3.089], [8.753, 7.056, 2.292], [8.729, 8.115, 7.229], [1.265, 2.758, 2.096], [4.253, 10.768, 5.22], [6.171, 1.922, 0.83], [10.966, 9.327, 2.763]], "Sr": [[10.727, 2.842, 6.782], [9.116, 2.294, 10.172], [6.449, 1.485, 8.293], [7.449, 10.289, 11.091], [0.875, 10.491, 6.395], [2.741, 1.353, 9.776]]}}, "structure_relaxed_by_dft": {"cubic_cell_side_angstrom": 11.22, "positions_angstrom": {"O": [[9.519, 2.048, 2.656], [7.944, 3.176, 4.403], [8.259, 6.138, 10.21], [8.312, 3.042, 7.009], [0.278, 3.841, 2.798], [0.508, 8.789, 4.144], [6.303, 7.92, 10.224], [2.748, 0.133, 5.017], [6.853, 3.627, 9.555], [3.355, 6.026, 1.027], [0.782, 2.94, 8.978], [1.634, 7.098, 5.842], [10.343, 4.823, 9.541], [0.831, 8.004, 8.08], [5.658, 0.541, 1.635], [0.34, 1.66, 1.284], [6.053, 5.464, 0.148], [5.871, 2.944, 6.042], [7.693, 7.467, 1.101], [10.588, 10.872, 2.939], [6.094, 7.595, 5.062], [4.941, 11.126, 9.351], [4.339, 4.671, 9.541], [1.709, 5.229, 10.191], [7.03, 1.352, 10.855], [7.831, 6.539, 3.5], [7.042, 2.745, 1.947], [9.587, 9.479, 7.2], [9.428, 6.869, 8.006], [4.86, 10.798, 6.685], [4.108, 2.231, 7.862], [5.13, 0.453, 4.24], [0.719, 9.151, 1.514], [2.433, 7.103, 3.312], [4.665, 8.777, 8.271], [9.389, 0.319, 0.6], [0.784, 1.629, 5.341], [8.593, 7.562, 5.715], [10.727, 9.852, 9.453], [4.168, 9.233, 4.603], [7.234, 5.248, 5.767], [5.684, 6.393, 8.152], [3.298, 2.727, 5.339], [8.384, 11.155, 9.023], [2.611, 10.578, 8.048], [0.838, 5.888, 1.316], [2.124, 3.591, 0.958], [9.612, 5.716, 1.928], [7.558, 0.656, 3.468], [3.253, 8.698, 1.315], [5.054, 2.972, 0.228], [0.862, 5.312, 7.697], [10.582, 0.635, 7.725], [3.064, 6.609, 8.111], [2.332, 11.04, 0.321], [4.117, 4.689, 6.833], [7.302, 8.46, 7.893], [6.284, 9.578, 3.112], [0.071, 6.193, 3.891], [2.223, 2.022, 3.117], [10.644, 7.361, 10.24], [9.643, 8.358, 2.565], [1.717, 8.658, 10.452], [4.917, 7.36, 2.743]], "Si": [[10.24, 0.829, 1.828], [5.95, 7.916, 8.597], [0.71, 4.505, 9.145], [1.623, 6.746, 7.425], [2.068, 5.174, 0.544], [4.292, 5.554, 8.174], [4.305, 3.093, 6.556], [5.642, 4.159, 10.419], [2.04, 9.536, 0.586], [7.423, 6.664, 5.042], [9.756, 10.666, 8.387], [7.355, 3.612, 5.87], [4.188, 10.345, 8.177], [9.665, 6.309, 9.502], [1.194, 7.294, 4.305], [8.004, 2.198, 3.143], [11.095, 5.372, 2.496], [0.396, 8.51, 9.585], [3.452, 7.292, 2.055], [5.377, 8.42, 3.872], [2.229, 1.69, 4.71], [7.019, 6.694, 11.057], [6.143, 11.208, 3.093], [8.733, 7.046, 2.285], [8.73, 8.104, 7.217], [1.256, 2.742, 2.059], [4.235, 10.749, 5.207], [6.162, 1.919, 0.829], [10.958, 9.311, 2.754]], "Sr": [[10.691, 2.836, 6.766], [9.103, 2.285, 10.15], [6.429, 1.489, 8.277], [7.368, 10.271, 11.043], [0.863, 10.464, 6.384], [2.719, 1.336, 9.752]]}}, "run_times": ["melt and quench on the learned potential PET-MAD-S 1.6 (with VASP's single points, to correct its pressure), 6 runs (99 to 102 atoms): 6,354 to 8,133 s each on 4 vCPUs (AMD EPYC).", "r²SCAN+rVV10 relaxation in VASP, 6 runs (99 to 102 atoms): 278 to 2,191 s each on 16 vCPUs (AMD EPYC, Intel Xeon).", "r²SCAN response to a field in VASP, 4 runs (99 to 102 atoms): 876 to 2,063 s each on 16 vCPUs (AMD EPYC, Intel Xeon).", "r²SCAN+rVV10 force constants in VASP, 4 runs (99 to 102 atoms): 522 to 1,499 s each on 16 vCPUs (AMD EPYC).", "r²SCAN+rVV10 elastic constants in VASP, 6 runs (99 to 102 atoms): 697 to 1,445 s each on 16 vCPUs (AMD EPYC, Intel Xeon).", "HSE06 levels in VASP, 4 runs (99 to 102 atoms): 165 to 234 s each on 16 vCPUs (AMD EPYC).", "r²SCAN optical spectrum in VASP, 4 runs (99 to 102 atoms): 609 to 778 s each on 16 vCPUs (AMD EPYC).", "r²SCAN response to a field in VASP (again, by damped steps, as the Born charges had missed their sum rule), 2 runs (99 to 102 atoms): 2,618 to 2,624 s each on 16 vCPUs (AMD EPYC)."]}